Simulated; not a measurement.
{"formula": "KMnPaO5", "space_group": "C2/c", "property": "orbital make-up of the electronic states", "method": {"name": "r²SCAN+U (U = 1.7 eV on Mn), with Löwdin's projections of the states", "program": "our DFT code", "known_error": "In our tests on eleven compounds of Cr to Ni, VASP's U, which acts on other orbitals than our DFT code's, gave the d states 1 to 9 points more of the valence edge, in one made the lowest empty state another band's, and moved the d states' centre up by up to 0.4 eV and the anion's p down by up to 0.6 in the five where those were compared, while another choice of orbitals often changes a share by 10 to 60% of itself."}, "notes": ["Our DFT code projects the states on free atoms' orbitals, made orthogonal by Löwdin's method, and our own script averages over energy, so counts and shares are approximate.", "A shell's centre is the mean energy of the middle 80% of its filled states, over all its element's atoms, and its marks are the means around their 10% and 90% points. Its count includes its share of the bonds, so a formally empty shell has one too.", "What a shell has below the lowest energy that is counted, as in the 2s bands of N, O and F, is left out, so its count can be short.", "Energies are from the valence-band top, and states are counted down to −12 eV, or −17 for K 3p. A shell may have gaps between its marks, so its centre is a mean and needn't be a level. Weight in a distant band can pull a mark far out, and the centre too.", "The U lowers the filled states of the shell that it acts on and raises the empty ones, so these figures depend on its size.", "In reality the 5f states of Pa are much changed by spin–orbit coupling and by correlation, which are left out, so their figures are only a rough guide.", "The shares of the highest filled and the lowest empty state are means over any states that are degenerate with them. Those within 0.3 eV can differ, since a flatter band nearby can outweigh that state.", "The rest of the states lies in shells that aren't named, such as most elements' outer s, or in no orbital, as between the atoms. Most metals' empty p shells aren't projected on, so their neighbours' counts and shares take in part of that weight.", "The d shell of Pa is wide enough to take in part of the neighbours' states, so its weight in the filled states can be too high.", "The remaining notes are on the crystal's structure and ground state.", "Few compounds of Pa have been made, so a missing competing phase is likelier than usual.", "In our tests on oxides, the gap in r²SCAN with a U missed measured ones by 0.5 eV on average, and was about as often too wide as too narrow.", "r²SCAN+U can choose the wrong magnetic order, or give one to a crystal that really has none."], "caution": "The crystal's structure or ground state is in some doubt; see the notes after the results.", "structure": {"cell": {"a": 7.313, "b": 10.019, "c": 7.911, "beta": 115.41}, "sites": [["K", "4e", 0, 0.3325, 0.25], ["Mn", "4e", 0, 0.683, 0.25], ["Pa", "4a", 0, 0, 0], ["O", "4e", 0, 0.0752, 0.25], ["O", "8f", 0.0839, 0.2005, 0.6273], ["O", "8f", 0.1835, 0.4359, 0.8908]], "relaxed_in": "r²SCAN+U (U = 1.7 eV on Mn)", "starting_structure": "a calculated one from the Alexandria database"}, "values": {"filled_shells": {"K 3p": {"electrons_per_atom": 6.0, "centre_eV": -12.33, "lower_mark_eV": -12.4, "upper_mark_eV": -12.2}, "Mn 3d": {"electrons_per_atom": 4.8, "centre_eV": -4.29, "lower_mark_eV": -5.9, "upper_mark_eV": -1.0}, "Pa 6d": {"electrons_per_atom": 1.6, "centre_eV": -4.15, "lower_mark_eV": -5.5, "upper_mark_eV": -2.4}, "Pa 5f": {"electrons_per_atom": 1.5, "centre_eV": -2.92, "lower_mark_eV": -4.3, "upper_mark_eV": -1.4}, "O 2p": {"electrons_per_atom": 4.7, "centre_eV": -3.23, "lower_mark_eV": -5.2, "upper_mark_eV": -1.6}}, "shares_within_0.3_eV_of_the_valence_band_top_percent": {"O 2p": 55, "Mn 3d": 34, "Pa 5f": 6, "Pa 6d": 1, "the rest": 5}, "shares_within_0.3_eV_of_the_conduction_band_bottom_percent": {"Mn 3d": 48, "O 2p": 33, "Pa 5f": 10, "Pa 6d": 4, "the rest": 6}, "shares_of_the_highest_filled_state_percent": {"O 2p": 55, "Mn 3d": 31, "Pa 5f": 8, "the rest": 5}, "shares_of_the_lowest_empty_state_percent": {"Mn 3d": 51, "O 2p": 29, "Pa 5f": 11, "Pa 6d": 3, "the rest": 7}, "other_spins_edge_below_the_valence_band_top_eV": 1.41, "other_spins_edge_above_the_conduction_band_bottom_eV": 1.54, "top_and_bottom_have_opposite_spins": false}, "ground_state": {"method": "r²SCAN+U", "program": "our DFT code", "energy_above_hull_meV_per_atom": 189, "magnetic_order": "ferromagnetic"}, "notes_on_the_results": {"notes": ["The highest energy at which K 3p holds most of the states is −12.15 eV, and the next band begins 5.90 eV above that.", "The remaining notes are on the crystal's structure and ground state.", "The electrons with a U may settle in several states, and this is the lowest that a search found in this cell."]}, "run_times": {"this_property": ["Our DFT code, r²SCAN+U single point with density of states (16 atoms, 144 k-points, 800-point k-mesh for the density of states, spin-polarised): 1.8 min on 16 vCPUs (Intel Xeon)."]}}